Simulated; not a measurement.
{"formula": "BiSbTe2", "space_group": "P3m1", "property": "Bader charges", "method": {"name": "r²SCAN+rVV10, with Bader's analysis of the density", "program": "our DFT code", "known_error": "In our tests on over 100 crystals, our DFT code's and VASP's mean charges of an element differed by 0.01 e in the median, and by about 0.3 e at most, in perchlorates, where our DFT code's match a calculation with all the electrons."}, "notes": ["Sites are numbered by element in the order of the structure's list, and are given only where an element's atoms differ by 0.05 e or more.", "A Bader charge is not an oxidation state: in a salt it's usually smaller, and in an alloy it also counts how the atoms share the space.", "Our own script averages the atoms' charges, and gives any maximum of the density on a bond between two like atoms of a non-metal or metalloid to those atoms.", "Electrons between the atoms, as in an electride, count as an atom's unless the density has a maximum there.", "The values leave out spin–orbit coupling."], "caution": "The crystal's structure or ground state is in some doubt; see the notes after the results.", "values": {"mean_charges_e": {"Bi": 0.55, "Sb": 0.38, "Te": -0.47}, "charges_of_unlike_sites_e": {"Bi1": 0.76, "Bi2": 0.75, "Bi3": 0.15, "Sb1": 0.62, "Sb2": 0.61, "Sb3": -0.08, "Te1": -0.44, "Te2": -0.59, "Te3": -0.36, "Te4": -0.41, "Te5": -0.41, "Te6": -0.59}, "mean_basin_volumes_Å3": {"Bi": 30.1, "Sb": 29.6, "Te": 38.9}}, "structure": {"cell": {"a": 4.308, "c": 25.653}, "sites": [["Bi", "1a", 0, 0, 0], ["Bi", "1a", 0, 0, 0.2541], ["Bi", "1b", "1/3", "2/3", 0.5958], ["Sb", "1a", 0, 0, 0.4152], ["Sb", "1a", 0, 0, 0.8389], ["Sb", "1c", "2/3", "1/3", 0.6594], ["Te", "1b", "1/3", "2/3", 0.0686], ["Te", "1b", "1/3", "2/3", 0.3376], ["Te", "1b", "1/3", "2/3", 0.7734], ["Te", "1c", "2/3", "1/3", 0.1858], ["Te", "1c", "2/3", "1/3", 0.4812], ["Te", "1c", "2/3", "1/3", 0.9179]], "relaxed_in": "r²SCAN+rVV10", "starting_structure": "a calculated one from the Materials Project"}, "ground_state": {"method": "r²SCAN+rVV10", "program": "our DFT code", "energy_above_hull_meV_per_atom": 51, "magnetic_order": "none"}, "notes_on_the_results": {"notes": ["The remaining notes are on the crystal's structure and ground state.", "The ground state's bands, in r²SCAN+rVV10, touch or overlap only slightly, and that functional can close a real gap.", "Spin–orbit coupling takes the ground state's density of states at the Fermi level from 0.01 to 0.05 per eV per atom."]}, "run_times": {"this_property": ["Our DFT code, r²SCAN+rVV10 single point with Bader charges (12 atoms, 144 k-points): 36 s on 4 vCPUs (AMD EPYC)."]}}